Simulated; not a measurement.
{"formula": "Co3(PO4)2", "space_group": "P2_1/c", "property": "a calculation that gave no result", "of": {"calculation": "magnetocrystalline anisotropy", "settings": {"functional": "r2SCAN", "self-consistent": false}}, "method": {"name": "magnetocrystalline anisotropy, for the crystal as relaxed in r²SCAN+U (U = 2.3 eV on Co)", "program": "dft"}, "notes": ["The remaining notes are on the crystal's structure and ground state.", "In our tests on oxides, the gap in r²SCAN with a U missed measured ones by 0.5 eV on average, and was about as often too wide as too narrow.", "r²SCAN+U can choose the wrong magnetic order, or give one to a crystal that really has none."], "caution": "The crystal's structure or ground state is in some doubt; see the notes after the results.", "structure": {"cell": {"a": 5.942, "b": 4.758, "c": 10.297, "beta": 91.35}, "sites": [["Co", "2a", 0, 0, 0], ["Co", "4e", 0.2636, 0.0166, 0.7253], ["P", "4e", 0.2428, 0.5718, 0.9034], ["O", "4e", 0.0302, 0.7237, 0.8403], ["O", "4e", 0.2251, 0.2509, 0.8974], ["O", "4e", 0.25, 0.6854, 0.043], ["O", "4e", 0.4354, 0.6833, 0.8204]], "relaxed_in": "r²SCAN+U (U = 2.3 eV on Co)", "starting_structure": "a calculated one from the Materials Project"}, "ground_state": {"method": "r²SCAN+U", "program": "dft", "energy_above_hull_meV_per_atom": 5, "magnetic_order": "ferrimagnetic", "kind_of_order_is_decided_in_this_method": false}, "notes_on_the_results": {"notes": ["The anisotropy is not settled, since the spins' response to spin–orbit coupling comes out unstable. An unstable response may be the method's fault, or the calculated collinear order may be no minimum.", "The remaining notes are on the crystal's structure and ground state.", "The crystal lies 5 meV per atom above another structure of this formula, a measured one (COD 1536087) in space group P2_1/c too but with its atoms arranged differently.", "The magnetic order is undecided, since the lowest states are too close to rank with confidence.", "The gap depends on the order: in r²SCAN+U and on the same k-points, another state, with opposed spins and no net moment, has a gap that is 0.09 eV wider."]}, "run_times": {"this_calculation": ["r²SCAN single point with force-theorem magnetic anisotropy, stopped by an error, 3 runs (26 atoms, 32 k-points, spin-polarised): 76 s to 2.1 min each on 16 vCPUs (AMD EPYC), summing to 5.1 min."]}}